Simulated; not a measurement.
{"formula": "CuGeAsS", "space_group": "R3m", "property": "point defect", "of": {"defect": "Al on Ge's site"}, "method": {"name": "r²SCAN supercell at one k-point, searched from several starting structures in PBEsol, corrected for its size, and set against HSE06's band edges", "program": "VASP 6.6.1, with our DFT code for the band edges and the permittivity, and pydefect 0.10.1 for the correction", "known_error": "Twenty-four acceptors' levels were 0.26 eV from measured ones on average, and mostly too deep; formation energies were 0.5 eV off for Schottky and Frenkel pairs, nearly all in halides, and a like calculation of neutral oxygen vacancies was 0.8 eV off; those tests had no host whose gap r²SCAN closes."}, "notes": ["Charges from +1 to −1 were calculated, in a supercell of 48 atoms whose images lie 10.2 Å apart. There, at one mean-value k-point, away from Γ, VASP relaxed six defect structures with PBEsol, and then, with r²SCAN, the best at each charge that the defect held. A relaxation stops, often at its first step in the second functional, once it is predicted to gain under 4 meV more in the first or 8 meV in the second, and that gain is counted. One that runs out of steps may have up to 50 meV left. The size correction (after Kumagai and Oba) uses a static permittivity of 11.7 to 11.8 by axis, from our DFT code's perturbation theory with r²SCAN. That functional gives this crystal next to no gap, so the permittivity is a rough one, from a coarse k-mesh that avoids the points of high symmetry, and with the response to a field in HSE06.", "The remaining notes are on the crystal's structure and ground state.", "r²SCAN puts Cu's and Ag's filled d levels too high, so such a compound's gap is typically 0.6 to 1.1 eV too narrow, and can close."], "caution": "Some of these results are doubtful; see the notes after them.", "values": {"host_band_gap_eV": 0.39, "stable_charges": [0, -1], "transition_levels": [{"charges": "0/-1", "above_valence_band_eV": 0.07, "below_conduction_band_eV": 0.32, "kind": "shallow acceptor"}], "formation_energy_with_fermi_level_at_valence_band_top_eV": {"0": 0.95, "-1": 1.02}, "formation_energy_with_fermi_level_in_mid_gap_eV": 0.83, "growth_for_these_energies": {"favours_the_defect": "most", "chemical_potentials_from_elements_at_0_K_eV": {"Al": -2.14, "Ge": -0.17}, "in_equilibrium_with": ["elemental Cu", "solid CuGe₂As₃ from Alexandria", "solid CuAs₁₀ (structure by analogy)", "solid CuAlS₂ from the Materials Project"]}}, "structure": {"cell": {"a": 3.843, "c": 18.811}, "sites": [["Cu", "3a", 0, 0, 0], ["Ge", "3a", 0, 0, 0.4823], ["As", "3a", 0, 0, 0.8728], ["S", "3a", 0, 0, 0.3642]], "relaxed_in": "r²SCAN", "starting_structure": "a calculated one from the Alexandria database"}, "ground_state": {"method": "r²SCAN", "program": "our DFT code", "energy_above_hull_meV_per_atom": 0, "magnetic_order": "none"}, "notes_on_the_results": {"notes": ["Aligned by the mean electrostatic potential, HSE06's valence-band top lies 0.51 eV below r²SCAN's, and its conduction-band bottom 0.10 eV below r²SCAN's, whose bands overlap by 0.02 eV with the supercell's settings. Since its bands meet or nearly do, r²SCAN's edges needn't be the same states as HSE06's, so whatever rests on them is rough. Unless it is said below, a deep level stays put while those edges move, so its depth changes by that edge's shift.", "The level (0/−1) is shallow: no deeper state of its hole was found by a search that began in PBEsol, and a hydrogen-like model with a calculated band mass of 0.77 free-electron masses binds it by roughly 0.075 eV.", "At a charge of −1, it has 1 S at 2.19 Å and 3 As at 2.47 Å, where Ge had 1 S at 2.22 Å and 3 As at 2.47 Å.", "With so narrow a gap in r²SCAN the bands are far from parabolic, so the band mass is rough, and so is a shallow level's depth. Only the nearest neighbours are listed, so longer bonds may be left out."]}, "run_times": {"this_property": ["Our DFT code, r²SCAN single point, 2 runs (4 atoms): 3 s (108 k-points) and 12 s (2,916 k-points) on 4 vCPUs (AMD EPYC).", "Our DFT code, HSE06 single point with band energies, 3 runs (4 atoms, 196 k-points): from 29 s to 47 s (both of those: bands at 3 k-points) on 16 vCPUs (AMD EPYC), summing to 1.9 min.", "Our DFT code, HSE06 single point (4 atoms, 196 k-points): 29 s on 16 vCPUs (AMD EPYC).", "Our DFT code, r²SCAN single point with band energies (4 atoms, 256 k-points, bands at 4 k-points): 7 s on 4 vCPUs (AMD EPYC).", "Our DFT code, r²SCAN DFPT permittivity and Born charges with their ground state, stopped by an error (4 atoms, 108 k-points): 5 s on 16 vCPUs (AMD EPYC).", "Our DFT code, HSE06 DFPT permittivity and Born charges with their ground state (4 atoms, 108 k-points): 8.4 min on 16 vCPUs (AMD EPYC).", "Our DFT code, r²SCAN DFPT Γ-point phonons with their ground state (4 atoms, 108 k-points): 3.8 min on 4 vCPUs (AMD EPYC).", "pydefect, finite-size charge corrections, 5 runs: 2 to 3 s each on 4 vCPUs (AMD EPYC), summing to 11 s.", "Its runs, timed or not, include those on the perfect crystal, and any on an element, but not those behind its hull of competing phases."]}}